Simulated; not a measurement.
{"formula": "ZnInAsTe", "space_group": "R3m", "property": "point defect", "of": {"defect": "Te on As's site"}, "method": {"name": "r²SCAN+rVV10 supercell at one k-point, searched from several starting structures in PBEsol, corrected for its size, and set against HSE06's band edges", "program": "VASP 6.6.1, with our DFT code for the band edges and the permittivity, and pydefect 0.10.1 for the correction", "known_error": "This sort of defect wasn't checked systematically, but donors' levels deeper than 0.1 eV were 0.4 eV from measured ones on average, and anion vacancies' 0.6 eV; formation energies were 0.5 eV off for Schottky and Frenkel pairs, nearly all in halides, and a like calculation of neutral oxygen vacancies was 0.8 eV off."}, "notes": ["Charges from +1 to −1 were calculated, in a supercell of 48 atoms whose images lie 11.4 Å apart. There, at one mean-value k-point, away from Γ, VASP relaxed eleven defect structures with PBEsol, and then, with r²SCAN+rVV10, the best at each charge that the defect held. A relaxation stops, often at its first step in the second functional, once it is predicted to gain under 4 meV more in the first or 8 meV in the second, and that gain is counted. One that runs out of steps may have up to 50 meV left. The size correction (after Kumagai and Oba) uses a static permittivity of 12.9.", "Only the nearest neighbours are listed, so longer bonds may be left out.", "The remaining notes are on the crystal's structure and ground state.", "Without spin–orbit coupling, a narrow gap in r²SCAN+rVV10 of a compound of Sb, Te, Hg or Tl can be too wide as well as too narrow.", "With spin–orbit coupling a gap in r²SCAN+rVV10 is usually too narrow, so it needn't be nearer the real one than the gap without."], "caution": "Some of these results are doubtful; see the notes after them.", "values": {"host_band_gap_eV": 1.01, "stable_charges": [1, 0], "transition_levels": [{"charges": "+1/0", "above_valence_band_eV": 1.01, "below_conduction_band_eV": 0.01, "kind": "shallow donor"}], "formation_energy_with_fermi_level_at_valence_band_top_eV": {"+1": -0.42, "0": 0.59}, "formation_energy_with_fermi_level_in_mid_gap_eV": 0.09, "growth_for_these_energies": {"favours_the_defect": "most", "chemical_potentials_from_elements_at_0_K_eV": {"Te": -0.49, "As": -0.33}, "in_equilibrium_with": ["the phases into which the crystal would decompose, in its place", "solid InAs from the Materials Project", "solid InTe (structure by analogy)"]}, "opposite_growth": {"chemical_potentials_from_elements_at_0_K_eV": {"Te": -0.87, "As": -0.2}, "in_equilibrium_with": ["the phases into which the crystal would decompose, in its place", "solid ZnTe from the Materials Project", "solid Zn₃As₂ from the Materials Project", "solid ZnAs₂ from the Materials Project"], "adds_to_formation_energy_eV": 0.51}}, "structure": {"cell": {"a": 4.303, "c": 21.095}, "sites": [["Zn", "3a", 0, 0, 0], ["In", "3a", 0, 0, 0.4875], ["As", "3a", 0, 0, 0.1149], ["Te", "3a", 0, 0, 0.6227]], "relaxed_in": "r²SCAN+rVV10", "starting_structure": "a calculated one, made by putting other elements into a structure from the Materials Project or the Crystallography Open Database and relaxing it with the learned potential PET-OMat"}, "ground_state": {"method": "r²SCAN+rVV10", "program": "our DFT code", "energy_above_hull_meV_per_atom": 10, "magnetic_order": "none"}, "notes_on_the_results": {"notes": ["Aligned by the mean electrostatic potential, HSE06's valence-band top lies 0.20 eV below r²SCAN+rVV10's, and its conduction-band bottom 0.16 eV above r²SCAN+rVV10's, whose gap is 0.66 eV with the supercell's settings. These values leave out spin–orbit coupling, which narrows the ground state's gap by 0.19 eV. Unless it is said below, a deep level stays put while those edges move, so its depth changes by that edge's shift.", "The level (+1/0) is shallow: no deeper state of its electron was found by a search that began in PBEsol, and a hydrogen-like model with a calculated band mass of 0.079 free-electron masses binds it by under 0.01 eV.", "At a charge of +1, it has 1 Zn at 2.65 Å and 3 In at 2.85 Å, where As had 1 Zn at 2.42 Å and 3 In at 2.62 Å.", "These energies put the crystal 10 meV per atom above its competing phases of other formulas, which is within the functional's error, so it is taken as level with them, which narrows the chemical potentials' range or fixes them.", "At a charge of −1 the extra electrons spread widely from each of the search's usual starting structures that settled in PBEsol, whose conduction band lies too low. So four distorted starting structures were relaxed again at a k-point where that band lies 0.21 eV higher. The lowest structure that kept those electrons localised was relaxed in r²SCAN+rVV10 at the usual k-point, and kept them there too.", "With the Fermi level at the valence-band top, the formation energy is 3.20 eV at a charge of −1. By these runs that charge is never stable, and in a larger cell the defect may not keep it.", "With the Fermi level less than 0.42 eV above the valence-band top its energy is below zero, so it would form until it had pushed the Fermi level back."]}, "run_times": {"this_property": ["Our DFT code, r²SCAN single point, 2 runs (4 atoms): 5 s (108 k-points) and 6 s (392 k-points) on 4 vCPUs.", "Our DFT code, r²SCAN single point with band energies, 5 runs (4 atoms, 196 k-points): from 7 s (bands at 4 k-points) to 19 s (bands at 150 k-points) on 4 vCPUs, summing to 52 s.", "Our DFT code, HSE06 single point with band energies (4 atoms, 196 k-points, bands at 2 k-points): 53 s on 16 vCPUs (AMD EPYC).", "Our DFT code, r²SCAN DFPT Γ-point phonons, permittivity and Born charges with their ground state (4 atoms, 392 k-points, further k-points of its own for the field's response): 73 s on 16 vCPUs (AMD EPYC).", "pydefect, finite-size charge corrections, 11 runs: 2 to 3 s each on 4 vCPUs (AMD EPYC), summing to 25 s.", "Its runs, timed or not, include those on the perfect crystal, and any on an element, but not those behind its hull of competing phases."]}}